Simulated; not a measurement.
{"formula": "Ca4Mn2Al2O11", "space_group": "Fmmm", "property": "band gap", "method": {"name": "HSE06, without phonons or spin–orbit coupling", "program": "dft", "known_error": "In our tests on 44 magnetic insulators of 3d metals, HSE06 missed the measured gap, mostly an edge of absorption, by 0.7 eV on average, and was usually too wide."}, "notes": ["Whether the gap is direct is judged in the zone of the magnetic cell, which is twice as large as the crystal's primitive cell and folds its bands.", "HSE06 can hold up moments and open a false gap in a compound that is really a metal, as many with one d electron or a mixed valence are.", "The remaining notes are on the crystal's structure and ground state.", "r²SCAN+U can choose the wrong magnetic order, or give one to a crystal that really has none."], "structure": {"cell": {"a": 7.452, "b": 7.592, "c": 29.238}, "sites": [["Ca", "16m", 0, 0.2216, 0.0711], ["Ca", "16m", 0, 0.2484, 0.1933], ["Mn", "16n", 0.2423, 0, 0.3754], ["Al", "8d", 0.25, 0, 0.25], ["Al", "8g", 0.3243, 0, 0], ["O", "8f", 0.25, 0.25, 0.25], ["O", "8h", 0, 0.3353, 0], ["O", "8i", 0, 0, 0.1316], ["O", "8i", 0, 0, 0.2411], ["O", "8i", 0, 0, 0.3927], ["O", "16j", 0.25, 0.25, 0.1215], ["O", "16n", 0.2013, 0, 0.3157], ["O", "16n", 0.2115, 0, 0.0524]], "relaxed_in": "r²SCAN+U (U = 1.7 eV on Mn)", "starting_structure": "a calculated one from the Materials Project"}, "values": {"band_gap_eV": 1.07, "gap_type": "direct", "least_direct_gap_eV": 1.07, "sizes_of_the_largest_moments_within_atomic_spheres_μB": {"Mn": 2.46}}, "ground_state": {"method": "r²SCAN+U", "program": "dft", "energy_above_hull_meV_per_atom": 43, "band_gap_eV": 0.12, "magnetic_order": "antiferromagnetic"}, "notes_on_the_results": {"notes": ["The remaining notes are on the crystal's structure and ground state.", "The crystal's relaxation began in space group C2/m with 38 atoms in the primitive cell, and ended within 0.03 Å of the higher symmetry of space group Fmmm."]}, "run_times": {"this_property": ["HSE06 single point with band energies, 2 runs (76 atoms, 6 k-points, spin-polarised): 99 s (bands at 2 k-points) and 2.3 min (bands at 5 k-points) on 32 vCPUs (Intel Xeon)."]}}